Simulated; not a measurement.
{"formula": "CuAlTe2", "space_group": "I-42d", "property": "electronic permittivity and Born charges", "method": {"name": "HSE06 perturbation theory, with the ions held, on the structure from r²SCAN+rVV10", "program": "dft", "known_error": "In our tests of HSE06 on 19 crystals without moments, the electronic permittivity was typically 2% from the measured one, and at worst 35% too low."}, "notes": ["The indices and the reflectance, at normal incidence, hold well below the gap and above the vibrations, and the polarisability is by Clausius and Mossotti's relation. A single permittivity is a mean over directions, and the single index and the reflectance follow from the mean electronic permittivity. The principal indices are listed lowest first, and the birefringence is their spread.", "Tensors have x along a and y in the plane of a and b, and a Born tensor is that of the atom at its site's listed position, with a row for each direction of the field.", "The structure's stability wasn't tested in HSE06.", "The values leave out spin–orbit coupling.", "The remaining notes are on the crystal's structure and ground state.", "r²SCAN+rVV10 puts Cu's and Ag's filled d levels too high, so such a compound's gap is typically 0.6 to 1.1 eV too narrow, and can close.", "With spin–orbit coupling a gap in r²SCAN+rVV10 is usually too narrow, so it needn't be nearer the real one than the gap without."], "values": {"electronic_permittivity": 7.8, "refractive_index": 2.79, "principal_refractive_indices": [2.792, 2.794, 2.794], "birefringence": 0.002, "reflectance_below_the_gap": 0.224, "electronic_polarisability_Å3_per_formula_unit": 17.9, "electronic_permittivity_tensor": [[7.81, 0, 0], [0, 7.81, 0], [0, 0, 7.8]], "born_charges_e": [{"site": "Cu", "mean": 0.73, "tensor": [[0.74, -0.01, 0], [0.01, 0.74, 0], [0, 0, 0.72]]}, {"site": "Al", "mean": 2.41, "tensor": [[2.36, -0.18, 0], [0.18, 2.36, 0], [0, 0, 2.53]]}, {"site": "Te", "mean": -1.57, "tensor": [[-1.42, 0, 0], [0, -1.68, 0.5], [0, 0.46, -1.62]]}]}, "measured": ["Measured: refractive index 3.3 (chalcopyrite)."], "structure": {"cell": {"a": 6.015, "c": 11.953}, "sites": [["Cu", "4a", 0, 0, 0], ["Al", "4b", 0, 0, 0.5], ["Te", "8d", 0.2408, 0.25, 0.125]], "relaxed_in": "r²SCAN+rVV10", "starting_structure": "a calculated one from the Materials Project"}, "ground_state": {"method": "r²SCAN+rVV10", "program": "dft", "energy_above_hull_meV_per_atom": 0, "magnetic_order": "none"}, "run_times": {"this_property": ["HSE06 single point (8 atoms, 3×3×3 k-mesh): 25 s on 16 vCPUs (AMD EPYC).", "HSE06 DFPT permittivity and Born charges with their ground state (8 atoms, 3×3×3 k-mesh, 6×6×6 k-mesh for the field's response in a reduced basis, 2×2×2 k-mesh for the exact exchange in that response): 7.5 min on 32 vCPUs (AMD EPYC).", "Together these used 4.1 vCPU-hours."]}}